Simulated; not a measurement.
{"material": "amorphous Si₆₂Mg₁₇Y₁₁Al₁₀ oxynitride with 56% N", "nominal_atomic_percent": {"Al": 4.26, "Mg": 7.24, "N": 32.15, "O": 25.26, "Si": 26.41, "Y": 4.69}, "how_its_cells_were_made": "The learned potential PET-MAD-S 1.6 cooled 6 melts of about 100 atoms (starting temperature 3700 to 3900 K) at 82 to 86 K/ps, with its pressure corrected to DFT's, to 45% of their starting temperature, and then to 300 K in a few ps. VASP, in r²SCAN+rVV10 without spin, then relaxed each glass's atoms and volume at 0 K. Springs kept the hot anions from pairing. So fast a quench leaves more disorder than a real glass has, and the composition may really crystallise or unmix.", "cell": "Number 4 of 6. One cell's values scatter about the glass's.", "atoms_in_the_cell": {"Al": 4, "Mg": 7, "N": 32, "O": 25, "Si": 27, "Y": 4}, "structure": {"method": "A learned potential's quench, last relaxed in r²SCAN+rVV10 by our DFT code.", "cubic_cell_side_angstrom": 10.592, "positions_angstrom": {"Al": [[2.15, 3.99, 3.57], [9.26, 4.37, 10.13], [6.77, 6.56, 1.12], [8.7, 1.27, 6.07]], "Mg": [[9.02, 0.03, 9.49], [5.15, 4.72, 9.7], [6.2, 1.94, 10.57], [2.03, 5.23, 10.09], [6.92, 2.53, 3.73], [1.18, 9.07, 0.33], [4.74, 3.76, 5.88]], "N": [[9.15, 3.24, 8.69], [8.77, 2.15, 4.52], [4.03, 6.55, 3.24], [5.18, 9.01, 4.15], [3.38, 0.41, 3.92], [3.2, 3.98, 2.04], [7.67, 4.76, 6.95], [1.72, 8.24, 3.25], [5.04, 5.41, 7.27], [3.2, 0.84, 8.95], [7.58, 9.21, 9.72], [2.18, 10.1, 6.68], [0.5, 0.12, 4.53], [6.34, 6.72, 5.2], [0.09, 5.43, 10.37], [3.58, 2.37, 7.03], [1.15, 2.44, 3.66], [3.45, 3.51, 9.93], [9.67, 7.75, 8.75], [1.32, 10.51, 2.17], [7.21, 1.93, 7.08], [10.29, 1.22, 7.07], [7.56, 6.64, 2.75], [5.59, 8.09, 0.9], [9.71, 1.44, 2.04], [1.22, 5.61, 3.88], [8.08, 6.43, 10.29], [3.22, 7.37, 5.4], [3.23, 9.16, 0.05], [3.1, 6.52, 0.75], [10.44, 4.06, 6.43], [4.86, 10.5, 6.55]], "O": [[3.14, 4.19, 4.99], [3.71, 1.28, 0.95], [5.86, 1.15, 4.72], [6.87, 2.21, 1.86], [4.82, 6.75, 9.44], [9.69, 8.63, 3.41], [1.33, 3.04, 8.42], [9.57, 6.65, 6.24], [3.72, 8.1, 7.76], [1.25, 7.51, 7.0], [1.39, 2.31, 0.72], [5.5, 5.26, 1.09], [7.66, 10.34, 5.85], [2.63, 5.73, 8.28], [8.77, 3.74, 1.06], [0.17, 0.09, 10.38], [6.21, 4.27, 4.2], [10.36, 7.84, 0.84], [5.5, 0.06, 10.42], [10.12, 9.26, 6.52], [6.5, 3.45, 9.24], [7.06, 7.32, 7.74], [7.22, 9.89, 1.85], [8.1, 1.4, 10.45], [8.69, 5.19, 4.48]], "Si": [[4.81, 7.37, 4.59], [3.48, 0.66, 7.24], [6.53, 6.06, 6.83], [9.14, 5.04, 6.07], [2.97, 2.8, 0.83], [9.86, 6.85, 10.24], [7.57, 3.33, 8.01], [4.0, 5.52, 1.8], [8.37, 2.18, 1.25], [4.14, 7.66, 0.07], [4.69, 10.52, 4.78], [3.84, 0.13, 10.31], [10.47, 2.88, 7.66], [2.39, 6.84, 3.89], [10.24, 7.78, 7.17], [1.85, 0.9, 3.65], [6.56, 9.45, 0.44], [2.6, 8.41, 6.64], [2.91, 2.56, 8.6], [6.38, 0.69, 6.32], [0.47, 1.01, 1.09], [7.12, 5.61, 4.04], [0.54, 10.54, 6.3], [10.11, 1.85, 3.66], [0.52, 9.38, 3.34], [4.02, 6.51, 8.03], [7.9, 7.71, 9.07]], "Y": [[10.01, 6.47, 2.7], [1.78, 5.12, 6.31], [7.5, 8.91, 3.71], [3.59, 9.21, 2.42]]}}, "density": {"method": "The volume that VASP's r²SCAN+rVV10 gave after the learned potential's quench.", "known_error": "It was 4% from the measured density (root mean square) in 45 oxide glasses and dense films.", "g_per_cm3": 3.13}, "thermal_conductivity": {"method": "Calculated by the harmonic theory of Allen and Feldman, in r²SCAN+rVV10 without spin, by our plane-wave PAW DFT code. That relaxed the cell's atoms again at its volume, to 0.003 eV/Å, and found its force constants by perturbation theory, at 500 eV and Γ. They were interpolated to 4×4×4 wavevectors, with the long-ranged forces of the Born charges. A mode's diffusivity sums its couplings to the others by the heat flux, and we gave that sum's delta function a Gaussian's standard deviation of 1.6 meV, which is four spacings of the lower half of the modes. The modes have Bose–Einstein statistics, and the structure is frozen at every temperature. Anharmonicity, the long free paths of sound waves, any electrons' heat and a film's interfaces are left out.", "known_error": "It usually reads low, and it failed its check on films. For about 55 bulk oxide glasses at room temperature, it gave a median 0.8 of the measured value, and 0.65 to 1.1 for eight in ten. About a quarter of those were measured as diffusivities, which we multiplied by our own heat capacities. For 19 oxide and nitride films the median was 0.8 too, but that range was 0.5 to 1.6, and it predicted the changes between one laboratory's films no better than assuming none. In–Zn and In–Ga–Zn oxides read 0.45 to 0.75, and no oxide of Hf or Zr could be checked. Other temperatures are nearly unchecked, and the cold values can be much lower still, as Si₃N₄'s was at 100 K.", "at_300_k_w_per_m_k": 1.06, "along_x_y_and_z_at_300_k_w_per_m_k": [1.16, 1.1, 0.93], "by_temperature_w_per_m_k": {"100 K": 0.444, "150 K": 0.672, "200 K": 0.842, "250 K": 0.967, "300 K": 1.06, "400 K": 1.19, "500 K": 1.26, "600 K": 1.31}}, "dielectric_response": {"method": "Perturbation theory in r²SCAN+rVV10 by our DFT code, on a shifted 2×2×2 mesh, with the ions' part from the harmonic modes at Γ. One soft mode can dominate that part in a cell.", "known_error": "These weren't themselves checked against measurements. In 356 oxide cells both constants were a median 2% above those of a method in VASP, whose static constant erred by about 25% against measured oxides. That one was 1.6 to 1.8 times too high for five of nine films with much La or Zr, and only 0.4 to 0.6 of the four highest measured constants, those of Nb₂O₅, SrTa₂O₆, LaLuO₃ and a bismuth borate.", "electronic_dielectric_constant": 3.49, "static_dielectric_constant": 10.4, "mean_born_charges_e": {"Al": 2.61, "Mg": 2.15, "N": -2.32, "O": -1.95, "Si": 3.09, "Y": 3.53}}, "run_times": ["r²SCAN+rVV10 relaxation, perturbation theory with a field and Allen–Feldman sums in our DFT code (99 atoms): 364 s on 16 vCPUs (AMD EPYC)."]}